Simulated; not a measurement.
{"formula": "Rb2BaCdBi2", "space_group": "Pmc2_1", "property": "band gap", "method": {"name": "HSE06, without phonons or spin–orbit coupling, but for the values that name the coupling", "program": "dft", "known_error": "In our tests on 27 semiconductors to which it gave under 1 eV, HSE06 missed the measured gap by 0.2 eV on average."}, "notes": ["The change that spin–orbit coupling makes to the gap is from HSE06 made self-consistent with it.", "In our tests on 16 gaps under 4 eV, HSE06 with the coupling was 0.2 eV narrower than measured on average, and it can be 1 eV narrower in an ionic crystal.", "Coordinates of k are in the reciprocal axes of the conventional cell."], "caution": "Some of these results are doubtful; see the notes after them.", "values": {"band_gap_eV": 0.2, "gap_type": "direct", "valence_top_at": "Γ", "conduction_bottom_at": "Γ", "least_direct_gap_eV": 0.2, "band_gap_with_spin_orbit_eV": 0.0}, "structure": {"cell": {"a": 5.21, "b": 10.326, "c": 8.655}, "sites": [["Rb", "2a", 0, 0.1594, 0], ["Rb", "2b", 0.5, 0.0759, 0.3176], ["Ba", "2a", 0, 0.4566, 0.3364], ["Cd", "2b", 0.5, 0.3279, 0.6833], ["Bi", "2a", 0, 0.1899, 0.5936], ["Bi", "2b", 0.5, 0.3907, 0.0497]], "relaxed_in": "r²SCAN+rVV10", "starting_structure": "a calculated one, made by putting other elements into a structure from the Materials Project or the Crystallography Open Database and relaxing it with the learned potential PET-OMat"}, "ground_state": {"method": "r²SCAN+rVV10", "program": "dft", "energy_above_hull_meV_per_atom": 0, "band_gap_eV": 0.09, "band_gap_with_spin_orbit_eV": 0.0, "magnetic_order": "none"}, "notes_on_the_results": {"notes": ["The valence bands are as high at the zone-boundary point k = (0, 0.5, 0), to within 0.01 eV.", "With the coupling, any gap is under 0.05 eV."]}, "run_times": {"this_property": ["HSE06 single point (12 atoms, 32 k-points): 48 s on 32 vCPUs (Intel Xeon).", "HSE06 single point with band energies, 7 runs (12 atoms): from 24 s (32 k-points, bands at 4 k-points) to 68 s (45 k-points, bands at 7 k-points) on 32 vCPUs, summing to 6.0 min.", "HSE06 single point with band energies, 3 runs (12 atoms, 8 k-points): from 12 s (bands at 2 k-points) to 29 s (bands at 4 k-points) on 16 vCPUs (AMD EPYC), summing to 55 s.", "HSE06+SOC single point with band energies (12 atoms, 45 k-points, bands at 2 k-points): 12 min on 16 vCPUs (Intel Xeon).", "Together these used 7.1 vCPU-hours."]}}